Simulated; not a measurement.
{"material": "Ag(001) on NbSi₂(11−21) (C40 structure)", "family": "metal films on silicides and a germanide", "design": {"metal": "Ag(001)", "substrate": "NbSi2(11-21)"}, "interface": "Ag(001) on NbSi₂(11−21) (C40 structure)", "metal_structure": "fcc", "model": "A clean film on a clean face, at 0 K. It is strained to a common cell with at least six of its atoms to a layer, and never to a smaller one or a multiple of that, even where the two lattices match, so it usually meets the face at many different sites. The work of adhesion is the work to part them, or twice the metal's surface energy if that is less. The contact angle follows from it by the Young–Dupré equation.", "method": "r²SCAN+rVV10 with PAW at 450 eV, in the DFT code. The learned potential PET-MAD searched for the face's reconstruction and the film's placing, and DFT relaxed the lowest that it found, with the ceramic's lower half held and the film's outer layers rigid. There is no dipole correction. Each material's crystal and surface energy, and an insulator's band edges, were calculated once beforehand, and aren't among this design's timed runs.", "check_against_measurements": {"summary": "No measurement of wetting was found for these crystals, so the values are unchecked. On insulating oxides and halides, the same method's changes were 0.73 J/m² off, against 0.84 for predicting none.", "properties": {}}, "known_limit": "The work to part is the strained film's, while the metal's surface energy is the unstrained one. The contact angle, the cap on the work of adhesion and any interface energy therefore mix the two, and may be biased where the strain changes the film's area by over 5%, as it does in this cell. The size of that bias wasn't calculated.", "work_of_adhesion_J_per_m2": 2.18, "work_to_part_J_per_m2": 2.18, "work_to_part_before_sides_relax_J_per_m2": 2.37, "work_to_part_by_PET_MAD_J_per_m2": 1.83, "contact_angle_degrees": 47, "metal_surface_energy_J_per_m2": 1.29, "ceramic_surface_energy_mean_of_both_faces_J_per_m2": 2.28, "first_layer_above_highest_ceramic_atom_angstrom": 2.07, "first_layer_to_nearest_ceramic_atom": {"Ag–Si": {"least_angstrom": 2.48, "mean_angstrom": 2.77}, "Ag–Nb": {"least_angstrom": 2.71, "mean_angstrom": 3.1}}, "in_the_top_angstrom_of_a_cell_of_the_bare_face": "6 Si and 3 Nb", "area_angstrom2": 116.0, "film_principal_strains": [-0.0283, -0.0417], "angle_as_laid_between_film_shortest_in_plane_bond_and_face_shortest_repeat_degrees": 30.6, "k_mesh": [3, 2, 1], "crystals": ["NbSi₂ is indexed in P6222, with a = 4.783 Å, c = 6.579 Å, as DFT relaxed it. It started from the Crystallography Open Database's entry 1532204, which PET-MAD relaxed first."], "structure_relaxed_by_PET_MAD": {"cell_angstrom": [[-4.219, 7.13, 0.0], [-12.049, -7.13, 0.0], [0.0, 0.0, 27.073]], "elements": ["Si", "Si", "Nb", "Nb", "Si", "Si", "Si", "Si", "Si", "Si", "Nb", "Nb", "Si", "Si", "Nb", "Nb", "Si", "Si", "Si", "Si", "Nb", "Nb", "Si", "Si", "Si", "Si", "Si", "Si", "Nb", "Nb", "Si", "Si", "Nb", "Nb", "Si", "Si", "Si", "Si", "Nb", "Nb", "Si", "Si", "Si", "Si", "Si", "Si", "Nb", "Nb", "Si", "Si", "Nb", "Nb", "Si", "Si", "Si", "Si", "Nb", "Nb", "Si", "Si", "Nb", "Nb", "Si", "Si", "Si", "Si", "Si", "Si", "Nb", "Nb", "Si", "Si", "Ag", "Ag", "Ag", "Ag", "Ag", "Ag", "Ag", "Ag", "Ag", "Ag", "Ag", "Ag", "Ag", "Ag", "Ag", "Ag", "Ag", "Ag", "Ag", "Ag", "Ag", "Ag", "Ag", "Ag", "Ag", "Ag", "Ag", "Ag", "Ag", "Ag", "Ag", "Ag", "Ag", "Ag", "Ag", "Ag", "Ag", "Ag", "Ag", "Ag", "Ag", "Ag", "Ag", "Ag", "Ag", "Ag", "Ag", "Ag", "Ag", "Ag", "Ag", "Ag", "Ag", "Ag", "Ag", "Ag", "Ag", "Ag", "Ag", "Ag"], "positions_angstrom": [[-11.003, -2.495, 5.5], [-7.088, 4.636, 5.5], [-12.368, -0.097, 5.618], [-4.234, -0.097, 5.618], [-5.498, 2.264, 5.646], [-9.413, -4.866, 5.646], [-3.951, 4.312, 5.845], [-7.866, -2.818, 5.845], [-2.409, 1.698, 5.892], [-10.544, 1.698, 5.892], [-9.277, -0.609, 5.936], [-1.142, -0.609, 5.936], [-13.414, -2.307, 6.196], [-5.279, -2.307, 6.196], [-12.003, -4.702, 6.349], [-8.088, 2.428, 6.349], [-6.748, 0.116, 6.238], [-14.882, 0.116, 6.238], [-4.27, 1.526, 7.702], [-12.404, 1.526, 7.702], [-5.663, 3.879, 7.78], [-9.578, -3.251, 7.78], [-10.955, -0.915, 7.817], [-2.821, -0.915, 7.817], [-1.043, 0.904, 8.132], [-9.177, 0.904, 8.132], [-3.922, 5.809, 8.062], [-7.837, -1.321, 8.062], [-2.459, 3.388, 8.029], [-6.374, -3.742, 8.029], [-6.728, 1.596, 8.445], [-10.642, -5.534, 8.445], [-13.456, -0.742, 8.499], [-5.321, -0.742, 8.499], [-12.049, -3.081, 8.552], [-8.134, 4.05, 8.552], [-9.571, -1.64, 9.959], [-5.677, 5.494, 9.956], [-2.853, 0.74, 10.022], [-10.969, 0.732, 10.022], [-4.183, 3.097, 10.06], [-8.093, -4.032, 10.057], [-14.503, -2.206, 10.339], [-6.345, -2.218, 10.371], [-13.172, -4.453, 10.374], [-9.237, 2.652, 10.416], [-7.807, 0.219, 10.425], [-11.748, -6.907, 10.416], [-12.032, -1.546, 10.653], [-3.9, -1.548, 10.702], [-10.644, -3.902, 10.76], [-6.72, 3.245, 10.781], [-5.332, 0.912, 10.836], [-13.462, 0.912, 10.761], [-2.812, 2.396, 12.294], [-11.029, 2.387, 12.239], [-4.219, 4.717, 12.203], [-8.134, -2.465, 12.23], [-9.518, -0.098, 12.332], [-1.458, -0.062, 12.286], [-13.112, -2.836, 12.543], [-4.946, -2.918, 12.605], [-11.905, -5.235, 12.656], [-7.845, 1.85, 12.728], [-14.5, -0.544, 12.523], [-6.366, -0.665, 12.634], [-5.259, 2.399, 12.927], [-9.279, -4.881, 12.897], [-3.929, 0.101, 12.901], [-12.02, 0.04, 12.854], [-10.578, -2.253, 12.915], [-6.7, 4.951, 13.069], [-20.774, -1.265, 15.309], [-18.129, 0.046, 15.033], [-15.506, 1.256, 15.034], [-13.603, 3.423, 15.109], [-22.966, -2.94, 15.019], [-19.803, -3.849, 15.114], [-17.174, -2.629, 15.09], [-14.59, -1.465, 14.902], [-12.646, 0.768, 15.389], [-21.999, -5.566, 14.585], [-22.653, 0.833, 14.828], [-20.112, 2.031, 15.184], [-17.572, 3.117, 15.092], [-15.759, 5.293, 15.18], [-24.93, -0.906, 14.982], [-22.911, -0.976, 17.25], [-20.513, 0.471, 17.434], [-17.975, 1.656, 17.384], [-15.72, 3.38, 17.296], [-13.313, 4.84, 17.432], [-21.369, -3.305, 17.385], [-18.919, -1.836, 17.334], [-16.39, -0.634, 17.167], [-14.263, 1.074, 17.51], [-11.774, 2.538, 17.324], [-20.236, -5.839, 17.158], [-17.852, -4.381, 17.286], [-15.279, -3.155, 17.24], [-13.078, -1.431, 17.396], [-10.608, 0.002, 17.218], [-21.002, -1.435, 19.536], [-18.592, -0.009, 19.536], [-16.182, 1.417, 19.536], [-13.772, 2.843, 19.536], [-23.411, -2.861, 19.536], [-19.595, -3.812, 19.536], [-17.185, -2.386, 19.536], [-14.776, -0.96, 19.536], [-12.366, 0.466, 19.536], [-22.005, -5.238, 19.536], [-22.408, 0.942, 19.536], [-19.998, 2.368, 19.536], [-17.588, 3.794, 19.536], [-15.179, 5.22, 19.536], [-24.818, -0.485, 19.536], [-22.91, -0.96, 21.574], [-20.5, 0.466, 21.574], [-18.09, 1.892, 21.574], [-15.68, 3.318, 21.574], [-13.27, 4.744, 21.574], [-21.503, -3.337, 21.574], [-19.094, -1.911, 21.574], [-16.684, -0.485, 21.574], [-14.274, 0.942, 21.574], [-11.864, 2.368, 21.574], [-20.097, -5.713, 21.574], [-17.687, -4.287, 21.574], [-15.277, -2.861, 21.574], [-12.867, -1.435, 21.574], [-10.458, -0.009, 21.574]]}, "structure_relaxed_by_DFT": {"cell_angstrom": [[-4.219, 7.13, 0.0], [-12.049, -7.13, 0.0], [0.0, 0.0, 27.073]], "elements": ["Si", "Si", "Nb", "Nb", "Si", "Si", "Si", "Si", "Si", "Si", "Nb", "Nb", "Si", "Si", "Nb", "Nb", "Si", "Si", "Si", "Si", "Nb", "Nb", "Si", "Si", "Si", "Si", "Si", "Si", "Nb", "Nb", "Si", "Si", "Nb", "Nb", "Si", "Si", "Si", "Si", "Nb", "Nb", "Si", "Si", "Si", "Si", "Si", "Si", "Nb", "Nb", "Si", "Si", "Nb", "Nb", "Si", "Si", "Si", "Si", "Nb", "Nb", "Si", "Si", "Nb", "Nb", "Si", "Si", "Si", "Si", "Si", "Si", "Nb", "Nb", "Si", "Si", "Ag", "Ag", "Ag", "Ag", "Ag", "Ag", "Ag", "Ag", "Ag", "Ag", "Ag", "Ag", "Ag", "Ag", "Ag", "Ag", "Ag", "Ag", "Ag", "Ag", "Ag", "Ag", "Ag", "Ag", "Ag", "Ag", "Ag", "Ag", "Ag", "Ag", "Ag", "Ag", "Ag", "Ag", "Ag", "Ag", "Ag", "Ag", "Ag", "Ag", "Ag", "Ag", "Ag", "Ag", "Ag", "Ag", "Ag", "Ag", "Ag", "Ag", "Ag", "Ag", "Ag", "Ag", "Ag", "Ag", "Ag", "Ag", "Ag", "Ag"], "positions_angstrom": [[-11.003, -2.495, 5.5], [-7.088, 4.636, 5.5], [-12.368, -0.097, 5.618], [-4.234, -0.097, 5.618], [-5.498, 2.264, 5.646], [-9.413, -4.866, 5.646], [-3.951, 4.312, 5.845], [-7.866, -2.818, 5.845], [-2.409, 1.698, 5.892], [-10.544, 1.698, 5.892], [-9.277, -0.609, 5.936], [-1.142, -0.609, 5.936], [-13.414, -2.307, 6.196], [-5.279, -2.307, 6.196], [-12.003, -4.702, 6.349], [-8.088, 2.428, 6.349], [-6.748, 0.116, 6.238], [-14.882, 0.116, 6.238], [-4.27, 1.526, 7.702], [-12.404, 1.526, 7.702], [-5.663, 3.879, 7.78], [-9.578, -3.251, 7.78], [-10.955, -0.915, 7.817], [-2.821, -0.915, 7.817], [-1.043, 0.904, 8.132], [-9.177, 0.904, 8.132], [-3.922, 5.809, 8.062], [-7.837, -1.321, 8.062], [-2.459, 3.388, 8.029], [-6.374, -3.742, 8.029], [-6.728, 1.596, 8.445], [-10.642, -5.534, 8.445], [-13.456, -0.742, 8.499], [-5.321, -0.742, 8.499], [-12.049, -3.081, 8.552], [-8.134, 4.05, 8.552], [-9.576, -1.641, 9.96], [-5.688, 5.492, 9.962], [-2.843, 0.737, 10.015], [-10.962, 0.736, 10.016], [-4.198, 3.098, 10.05], [-8.108, -4.024, 10.04], [-14.486, -2.229, 10.35], [-6.344, -2.226, 10.378], [-13.175, -4.462, 10.396], [-9.249, 2.66, 10.431], [-7.831, 0.224, 10.457], [-11.762, -6.921, 10.453], [-12.019, -1.546, 10.625], [-3.912, -1.546, 10.676], [-10.644, -3.906, 10.76], [-6.728, 3.242, 10.769], [-5.337, 0.895, 10.806], [-13.467, 0.893, 10.75], [-2.847, 2.41, 12.27], [-11.039, 2.393, 12.242], [-4.258, 4.713, 12.161], [-8.163, -2.458, 12.183], [-9.537, -0.07, 12.355], [-1.48, -0.042, 12.318], [-13.093, -2.829, 12.539], [-4.956, -2.876, 12.614], [-11.894, -5.209, 12.673], [-7.844, 1.885, 12.729], [-14.515, -0.567, 12.54], [-6.427, -0.639, 12.689], [-5.272, 2.386, 12.867], [-9.23, -4.863, 12.858], [-3.938, 0.091, 12.885], [-12.023, 0.036, 12.839], [-10.582, -2.242, 12.87], [-6.713, 4.927, 12.966], [-20.772, -1.309, 15.261], [-18.159, 0.1, 15.034], [-15.41, 1.083, 14.961], [-13.655, 3.393, 15.084], [-23.015, -2.965, 14.991], [-19.8, -3.866, 15.1], [-17.234, -2.557, 15.069], [-14.558, -1.614, 14.886], [-12.609, 0.757, 15.389], [-21.986, -5.568, 14.594], [-22.601, 0.85, 14.86], [-20.095, 2.152, 15.118], [-17.445, 2.984, 15.025], [-15.754, 5.288, 15.129], [-24.924, -0.885, 14.961], [-22.902, -0.985, 17.203], [-20.506, 0.48, 17.315], [-18.002, 1.709, 17.357], [-15.695, 3.351, 17.23], [-13.296, 4.822, 17.363], [-21.408, -3.332, 17.31], [-18.968, -1.865, 17.299], [-16.452, -0.618, 17.135], [-14.276, 1.034, 17.456], [-11.792, 2.511, 17.292], [-20.195, -5.838, 17.137], [-17.818, -4.366, 17.229], [-15.271, -3.102, 17.199], [-13.029, -1.44, 17.335], [-10.564, -0.003, 17.168], [-20.998, -1.44, 19.433], [-18.588, -0.014, 19.433], [-16.178, 1.412, 19.433], [-13.768, 2.838, 19.433], [-23.408, -2.866, 19.433], [-19.591, -3.817, 19.433], [-17.182, -2.391, 19.433], [-14.772, -0.965, 19.433], [-12.362, 0.461, 19.433], [-22.001, -5.243, 19.433], [-22.404, 0.936, 19.433], [-19.994, 2.362, 19.433], [-17.585, 3.788, 19.433], [-15.175, 5.215, 19.433], [-24.814, -0.49, 19.433], [-22.906, -0.965, 21.471], [-20.496, 0.461, 21.471], [-18.086, 1.887, 21.471], [-15.677, 3.313, 21.471], [-13.267, 4.739, 21.471], [-21.5, -3.342, 21.471], [-19.09, -1.916, 21.471], [-16.68, -0.49, 21.471], [-14.27, 0.936, 21.471], [-11.86, 2.362, 21.471], [-20.093, -5.718, 21.471], [-17.683, -4.292, 21.471], [-15.274, -2.866, 21.471], [-12.864, -1.44, 21.471], [-10.454, -0.014, 21.471]]}, "run_times": ["search of a film's placings with PET-MAD (132 atoms): 90 s on 16 vCPUs (Intel Xeon).", "r²SCAN+rVV10 relaxation of a slab, 5 runs (60 to 132 atoms): 56 to 458 s each on 16 vCPUs (AMD EPYC)."]}